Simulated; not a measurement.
{"material": "amorphous Y₀.₆Al₀.₄O₁.₀₉N₀.₂₇ on GaN", "family": "amorphous insulators on GaN and silicon carbide", "design": {"channel": "GaN", "host": "Y", "guest": "Al", "share": 0.4, "nitrogen": 0.2}, "what": "one periodic stack of amorphous Y₀.₆Al₀.₄O₁.₀₉N₀.₂₇ and GaN(0001), with two interfaces", "formula": "Al20Ga120Y30H18N136O60", "method": "Quenched from the melt with the learned potential PET-MAD, and partly relaxed in r²SCAN with the channel's inner planes held. The barriers use this stack's line-up, HSE06 edges for the channel, and dielectric-dependent PBE0 edges for the vibrating glass. The channel is two mirrored halves, whose backs are capped with hydrogen and face each other across a gap.", "check_against_measurements": {"summary": "Barriers for holes were compared with 18 photoemission values from three groups, mostly of simple oxides on GaN. A change of insulator within one group's values was 0.63 eV off, against 1.03 eV for predicting no change, but among the metal oxides alone it was hardly better than predicting no change. Barriers for electrons failed the same check (1.6 eV off, no better than no change), and oxynitrides, the interface's own dipole and the other properties are unchecked.", "properties": {"barrier for holes": {"bar": "missed, with an error in a change of 0.63 eV, where 0.5 was allowed and predicting no change gives 1.03", "least_change_taken_as_resolved": "0.65 eV"}}, "failed": {"barrier for electrons": "an error in a change of 1.63 eV, against a bar of 0.50 and 1.60 for predicting no change"}}, "known_limit": "Against 12 measured cases on GaN and SiC, ten of this method's conduction edges were within about 0.8 eV, as often high as low. MgO's was about 3 eV too low, and that of an oxide of Al and Ti 1.5 eV too high. So a change in the barrier for electrons between insulators was no better than predicting none.", "caveats": ["By our own rule, a cell is partly crystallised if its cations' strongest Bragg peak is over half a perfect crystal's. Glassy ones have 0.15 to 0.4 of it, and some lie between.", "The hybrid's gaps of these glasses can miss those of real films by about 2 eV either way. Silica's is 9.9 eV against a measured 8.9 (Afanas'ev and Stesmans, 2000), and MgO's barriers on GaN are 2.3 eV for holes and 0.1 for electrons, against a measured 1.2 and 2.8 (Supardan and colleagues, 2019)."], "quench_ps": 13.8, "partly_crystallised": false, "strongest_bragg_peak_of_the_cations": 0.218, "barriers_ev": {"electrons": 1.607, "holes": -0.041}, "r2scan_gap_at_one_k_point_ev": 1.025, "largest_force_left_ev_angstrom": 0.462, "structure_from_learned_potential": {"lattice_angstrom": [[9.567, 5.524, 0.0], [-9.567, 5.524, 0.0], [0.0, 0.0, 47.4]], "sites_fractional": [["Ga", 0.0105, 0.5126, 0.5867], ["Ga", 0.1664, 0.8375, 0.5866], ["Ga", 0.0085, 0.9981, 0.5961], ["Ga", 0.161, 0.3354, 0.5944], ["Ga", 0.3415, 0.6755, 0.5894], ["Ga", 0.3347, 0.1806, 0.5936], ["Ga", 0.4997, 0.5049, 0.5933], ["Ga", 0.672, 0.8422, 0.5855], ["Ga", 0.4998, 0.019, 0.5963], ["Ga", 0.6721, 0.347, 0.5909], ["Ga", 0.8386, 0.6736, 0.5904], ["Ga", 0.8342, 0.1775, 0.5943], ["N", 0.1779, 0.6762, 0.5748], ["N", 0.335, 0.0109, 0.5785], ["N", 0.1641, 0.172, 0.5796], ["N", 0.3317, 0.5011, 0.5798], ["N", 0.5073, 0.8496, 0.5792], ["N", 0.5034, 0.3434, 0.5778], ["N", 0.6667, 0.6718, 0.5783], ["N", 0.8412, 0.0103, 0.5812], ["N", 0.6693, 0.1758, 0.5797], ["N", 0.8396, 0.5078, 0.5771], ["N", 0.9985, 0.8376, 0.5764], ["N", 0.9999, 0.3367, 0.5781], ["Ga", 0.1681, 0.6679, 0.5349], ["Ga", 0.3351, 0.003, 0.5374], ["Ga", 0.1665, 0.1672, 0.5383], ["Ga", 0.3325, 0.4985, 0.5377], ["Ga", 0.4998, 0.8363, 0.5367], ["Ga", 0.4996, 0.3338, 0.5372], ["Ga", 0.666, 0.6653, 0.5365], ["Ga", 0.8376, 0.0039, 0.5376], ["Ga", 0.6668, 0.1672, 0.538], ["Ga", 0.8332, 0.5002, 0.5362], ["Ga", 0.9992, 0.8344, 0.5361], ["Ga", 0.0004, 0.3325, 0.537], ["N", 0.0, 0.5, 0.5236], ["N", 0.1667, 0.8333, 0.5236], ["N", 0.0, 0.0, 0.5236], ["N", 0.1667, 0.3333, 0.5236], ["N", 0.3333, 0.6667, 0.5236], ["N", 0.3333, 0.1667, 0.5236], ["N", 0.5, 0.5, 0.5236], ["N", 0.6667, 0.8333, 0.5236], ["N", 0.5, 0.0, 0.5236], ["N", 0.6667, 0.3333, 0.5236], ["N", 0.8333, 0.6667, 0.5236], ["N", 0.8333, 0.1667, 0.5236], ["Ga", 0.0, 0.5, 0.4823], ["Ga", 0.1667, 0.8333, 0.4823], ["Ga", 0.0, 0.0, 0.4823], ["Ga", 0.1667, 0.3333, 0.4823], ["Ga", 0.3333, 0.6667, 0.4823], ["Ga", 0.3333, 0.1667, 0.4823], ["Ga", 0.5, 0.5, 0.4823], ["Ga", 0.6667, 0.8333, 0.4823], ["Ga", 0.5, 0.0, 0.4823], ["Ga", 0.6667, 0.3333, 0.4823], ["Ga", 0.8333, 0.6667, 0.4823], ["Ga", 0.8333, 0.1667, 0.4823], ["N", 0.1667, 0.6667, 0.4688], ["N", 0.3333, 1.0, 0.4688], ["N", 0.1667, 0.1667, 0.4688], ["N", 0.3333, 0.5, 0.4688], ["N", 0.5, 0.8333, 0.4688], ["N", 0.5, 0.3333, 0.4688], ["N", 0.6667, 0.6667, 0.4688], ["N", 0.8333, 1.0, 0.4688], ["N", 0.6667, 0.1667, 0.4688], ["N", 0.8333, 0.5, 0.4688], ["N", 0.0, 0.8333, 0.4688], ["N", 1.0, 0.3333, 0.4688], ["Ga", 0.1667, 0.6667, 0.4276], ["Ga", 0.3333, 1.0, 0.4276], ["Ga", 0.1667, 0.1667, 0.4276], ["Ga", 0.3333, 0.5, 0.4276], ["Ga", 0.5, 0.8333, 0.4276], ["Ga", 0.5, 0.3333, 0.4276], ["Ga", 0.6667, 0.6667, 0.4276], ["Ga", 0.8333, 1.0, 0.4276], ["Ga", 0.6667, 0.1667, 0.4276], ["Ga", 0.8333, 0.5, 0.4276], ["Ga", 0.0, 0.8333, 0.4276], ["Ga", 1.0, 0.3333, 0.4276], ["N", 0.0, 0.5, 0.4141], ["N", 0.1667, 0.8333, 0.4141], ["N", 0.0, 0.0, 0.4141], ["N", 0.1667, 0.3333, 0.4141], ["N", 0.3333, 0.6667, 0.4141], ["N", 0.3333, 0.1667, 0.4141], ["N", 0.5, 0.5, 0.4141], ["N", 0.6667, 0.8333, 0.4141], ["N", 0.5, 0.0, 0.4141], ["N", 0.6667, 0.3333, 0.4141], ["N", 0.8333, 0.6667, 0.4141], ["N", 0.8333, 0.1667, 0.4141], ["Ga", 0.0, 0.5, 0.3728], ["Ga", 0.1667, 0.8333, 0.3728], ["Ga", 0.0, 0.0, 0.3728], ["Ga", 0.1667, 0.3333, 0.3728], ["Ga", 0.3333, 0.6667, 0.3728], ["Ga", 0.3333, 0.1667, 0.3728], ["Ga", 0.5, 0.5, 0.3728], ["Ga", 0.6667, 0.8333, 0.3728], ["Ga", 0.5, 0.0, 0.3728], ["Ga", 0.6667, 0.3333, 0.3728], ["Ga", 0.8333, 0.6667, 0.3728], ["Ga", 0.8333, 0.1667, 0.3728], ["N", 0.1667, 0.6667, 0.3593], ["N", 0.3333, 1.0, 0.3593], ["N", 0.1667, 0.1667, 0.3593], ["N", 0.3333, 0.5, 0.3593], ["N", 0.5, 0.8333, 0.3593], ["N", 0.5, 0.3333, 0.3593], ["N", 0.6667, 0.6667, 0.3593], ["N", 0.8333, 1.0, 0.3593], ["N", 0.6667, 0.1667, 0.3593], ["N", 0.8333, 0.5, 0.3593], ["N", 0.0, 0.8333, 0.3593], ["N", 1.0, 0.3333, 0.3593], ["H", 0.3333, 1.0, 0.3377], ["H", 0.1667, 0.1667, 0.3377], ["H", 0.3333, 0.5, 0.3377], ["H", 0.5, 0.8333, 0.3377], ["H", 0.6667, 0.6667, 0.3377], ["H", 0.6667, 0.1667, 0.3377], ["H", 0.8333, 0.5, 0.3377], ["H", 0.0, 0.8333, 0.3377], ["H", 1.0, 0.3333, 0.3377], ["Ga", 0.9997, 0.5022, 0.9974], ["Ga", 0.1856, 0.8338, 0.9978], ["Ga", 0.9846, 0.9875, 0.997], ["Ga", 0.1639, 0.3261, 0.0006], ["Ga", 0.329, 0.6671, 0.0069], ["Ga", 0.3225, 0.1578, 0.0025], ["Ga", 0.505, 0.5029, 0.0066], ["Ga", 0.6648, 0.8304, 0.9976], ["Ga", 0.51, 0.0037, 0.999], ["Ga", 0.6614, 0.3292, 0.9991], ["Ga", 0.8376, 0.6626, 0.9988], ["Ga", 0.8429, 0.1745, 0.9999], ["N", 0.1619, 0.6625, 0.0151], ["N", 0.3427, 0.0003, 0.014], ["N", 0.1551, 0.1574, 0.0141], ["N", 0.3339, 0.4992, 0.013], ["N", 0.4994, 0.8326, 0.0133], ["N", 0.4941, 0.3298, 0.0136], ["N", 0.6728, 0.668, 0.0142], ["N", 0.826, 0.9984, 0.0135], ["N", 0.6716, 0.1694, 0.0131], ["N", 0.8301, 0.4946, 0.0127], ["N", 0.009, 0.8306, 0.0109], ["N", 0.0059, 0.3404, 0.0142], ["Ga", 0.1634, 0.666, 0.0558], ["Ga", 0.3344, 0.9986, 0.0548], ["Ga", 0.1638, 0.1645, 0.0548], ["Ga", 0.3319, 0.4984, 0.0561], ["Ga", 0.5025, 0.8356, 0.0552], ["Ga", 0.4999, 0.3312, 0.0555], ["Ga", 0.67, 0.6693, 0.0554], ["Ga", 0.8333, 0.0005, 0.0542], ["Ga", 0.6678, 0.1671, 0.0544], ["Ga", 0.8333, 0.4994, 0.054], ["Ga", 0.0022, 0.8341, 0.0533], ["Ga", 0.0001, 0.3346, 0.0547], ["N", 0.0, 0.5, 0.0683], ["N", 0.1667, 0.8333, 0.0683], ["N", 0.0, 0.0, 0.0683], ["N", 0.1667, 0.3333, 0.0683], ["N", 0.3333, 0.6667, 0.0683], ["N", 0.3333, 0.1667, 0.0683], ["N", 0.5, 0.5, 0.0683], ["N", 0.6667, 0.8333, 0.0683], ["N", 0.5, 0.0, 0.0683], ["N", 0.6667, 0.3333, 0.0683], ["N", 0.8333, 0.6667, 0.0683], ["N", 0.8333, 0.1667, 0.0683], ["Ga", 0.0, 0.5, 0.1096], ["Ga", 0.1667, 0.8333, 0.1096], ["Ga", 0.0, 0.0, 0.1096], ["Ga", 0.1667, 0.3333, 0.1096], ["Ga", 0.3333, 0.6667, 0.1096], ["Ga", 0.3333, 0.1667, 0.1096], ["Ga", 0.5, 0.5, 0.1096], ["Ga", 0.6667, 0.8333, 0.1096], ["Ga", 0.5, 0.0, 0.1096], ["Ga", 0.6667, 0.3333, 0.1096], ["Ga", 0.8333, 0.6667, 0.1096], ["Ga", 0.8333, 0.1667, 0.1096], ["N", 0.1667, 0.6667, 0.1231], ["N", 0.3333, 1.0, 0.1231], ["N", 0.1667, 0.1667, 0.1231], ["N", 0.3333, 0.5, 0.1231], ["N", 0.5, 0.8333, 0.1231], ["N", 0.5, 0.3333, 0.1231], ["N", 0.6667, 0.6667, 0.1231], ["N", 0.8333, 1.0, 0.1231], ["N", 0.6667, 0.1667, 0.1231], ["N", 0.8333, 0.5, 0.1231], ["N", 0.0, 0.8333, 0.1231], ["N", 1.0, 0.3333, 0.1231], ["Ga", 0.1667, 0.6667, 0.1644], ["Ga", 0.3333, 1.0, 0.1644], ["Ga", 0.1667, 0.1667, 0.1644], ["Ga", 0.3333, 0.5, 0.1644], ["Ga", 0.5, 0.8333, 0.1644], ["Ga", 0.5, 0.3333, 0.1644], ["Ga", 0.6667, 0.6667, 0.1644], ["Ga", 0.8333, 1.0, 0.1644], ["Ga", 0.6667, 0.1667, 0.1644], ["Ga", 0.8333, 0.5, 0.1644], ["Ga", 0.0, 0.8333, 0.1644], ["Ga", 1.0, 0.3333, 0.1644], ["N", 0.0, 0.5, 0.1779], ["N", 0.1667, 0.8333, 0.1779], ["N", 0.0, 0.0, 0.1779], ["N", 0.1667, 0.3333, 0.1779], ["N", 0.3333, 0.6667, 0.1779], ["N", 0.3333, 0.1667, 0.1779], ["N", 0.5, 0.5, 0.1779], ["N", 0.6667, 0.8333, 0.1779], ["N", 0.5, 0.0, 0.1779], ["N", 0.6667, 0.3333, 0.1779], ["N", 0.8333, 0.6667, 0.1779], ["N", 0.8333, 0.1667, 0.1779], ["Ga", 0.0, 0.5, 0.2192], ["Ga", 0.1667, 0.8333, 0.2192], ["Ga", 0.0, 0.0, 0.2192], ["Ga", 0.1667, 0.3333, 0.2192], ["Ga", 0.3333, 0.6667, 0.2192], ["Ga", 0.3333, 0.1667, 0.2192], ["Ga", 0.5, 0.5, 0.2192], ["Ga", 0.6667, 0.8333, 0.2192], ["Ga", 0.5, 0.0, 0.2192], ["Ga", 0.6667, 0.3333, 0.2192], ["Ga", 0.8333, 0.6667, 0.2192], ["Ga", 0.8333, 0.1667, 0.2192], ["N", 0.1667, 0.6667, 0.2327], ["N", 0.3333, 1.0, 0.2327], ["N", 0.1667, 0.1667, 0.2327], ["N", 0.3333, 0.5, 0.2327], ["N", 0.5, 0.8333, 0.2327], ["N", 0.5, 0.3333, 0.2327], ["N", 0.6667, 0.6667, 0.2327], ["N", 0.8333, 1.0, 0.2327], ["N", 0.6667, 0.1667, 0.2327], ["N", 0.8333, 0.5, 0.2327], ["N", 0.0, 0.8333, 0.2327], ["N", 1.0, 0.3333, 0.2327], ["H", 0.3333, 1.0, 0.2542], ["H", 0.1667, 0.1667, 0.2542], ["H", 0.3333, 0.5, 0.2542], ["H", 0.5, 0.8333, 0.2542], ["H", 0.6667, 0.6667, 0.2542], ["H", 0.6667, 0.1667, 0.2542], ["H", 0.8333, 0.5, 0.2542], ["H", 0.0, 0.8333, 0.2542], ["H", 1.0, 0.3333, 0.2542], ["O", 0.2443, 0.9935, 0.6968], ["O", 0.887, 0.4845, 0.7661], ["O", 0.7265, 0.606, 0.6787], ["O", 0.2634, 0.4954, 0.6904], ["N", 0.0129, 0.5193, 0.9575], ["Al", 0.2036, 0.6904, 0.6398], ["O", 0.046, 0.1999, 0.752], ["O", 0.5252, 0.3084, 0.6789], ["O", 0.4331, 0.5168, 0.8984], ["O", 0.9406, 0.5974, 0.8991], ["O", 0.1453, 0.7983, 0.6244], ["Al", 0.4217, 0.3486, 0.8913], ["N", 0.0282, 0.9742, 0.6348], ["O", 0.9846, 0.8909, 0.8561], ["Al", 0.1452, 0.3193, 0.7191], ["O", 0.3503, 0.1515, 0.7935], ["Y", 0.5117, 0.8736, 0.6565], ["Al", 0.2972, 0.3578, 0.8377], ["Y", 0.4552, 0.8025, 0.942], ["O", 0.6261, 0.3143, 0.9606], ["Al", 0.6645, 0.5255, 0.645], ["O", 0.1603, 0.2261, 0.8169], ["O", 0.4092, 0.9273, 0.7895], ["O", 0.794, 0.2697, 0.9085], ["N", 0.155, 0.1969, 0.6921], ["O", 0.9302, 0.0974, 0.8989], ["O", 0.9082, 0.9359, 0.7807], ["O", 0.7437, 0.6618, 0.7395], ["Al", 0.7471, 0.8317, 0.7999], ["Y", 0.319, 0.3642, 0.6613], ["O", 0.1616, 0.3201, 0.9617], ["O", 0.5281, 0.3864, 0.7439], ["Y", 0.4516, 0.1331, 0.9392], ["Al", 0.2809, 0.5398, 0.8928], ["O", 0.8142, 0.647, 0.9598], ["Y", 0.2589, 0.277, 0.773], ["Y", 0.1295, 0.721, 0.9259], ["O", 0.6082, 0.4284, 0.9002], ["O", 0.3898, 0.9936, 0.7401], ["Al", 0.4033, 0.1571, 0.8284], ["O", 0.1305, 0.3334, 0.6356], ["O", 0.6631, 0.3714, 0.6301], ["O", 0.9621, 0.9365, 0.7226], ["Y", 0.1208, 0.1085, 0.9387], ["Y", 0.7269, 0.4793, 0.7162], ["N", 0.6264, 0.7836, 0.9594], ["O", 0.5346, 0.7054, 0.7243], ["O", 0.5954, 0.8138, 0.7837], ["Y", 0.9829, 0.2982, 0.879], ["Y", 0.796, 0.9006, 0.8735], ["Y", 0.0735, 0.9975, 0.8157], ["Al", 0.3521, 0.596, 0.7211], ["Al", 0.4536, 0.887, 0.8829], ["Al", 0.5161, 0.2243, 0.6454], ["O", 0.2831, 0.111, 0.9656], ["Y", 0.6493, 0.2648, 0.8727], ["O", 0.2726, 0.8087, 0.9647], ["O", 0.2217, 0.4322, 0.8611], ["O", 0.2568, 0.9829, 0.837], ["Al", 0.0501, 0.38, 0.9482], ["O", 0.6898, 0.2608, 0.7229], ["N", 0.378, 0.2655, 0.8565], ["Al", 0.3101, 0.8701, 0.7066], ["O", 0.8865, 0.2283, 0.9617], ["O", 0.6641, 0.6556, 0.8598], ["O", 0.5549, 0.0187, 0.9592], ["Al", 0.6214, 0.549, 0.8278], ["N", 0.2033, 0.7537, 0.6747], ["O", 0.7084, 0.459, 0.8412], ["O", 0.0655, 0.5341, 0.6243], ["Al", 0.3042, 0.0007, 0.7712], ["Y", 0.6089, 0.0069, 0.8151], ["Y", 0.4543, 0.1939, 0.72], ["O", 0.3574, 0.7006, 0.6283], ["O", 0.1356, 0.8684, 0.785], ["Y", 0.7284, 0.119, 0.6954], ["O", 0.4385, 0.8574, 0.8461], ["Y", 0.806, 0.4606, 0.9344], ["N", 0.9256, 0.9601, 0.9587], ["O", 0.8405, 0.2976, 0.8501], ["N", 0.3491, 0.2075, 0.6328], ["Y", 0.9584, 0.6789, 0.6646], ["O", 0.4431, 0.4666, 0.8138], ["N", 0.4558, 0.0531, 0.8942], ["O", 0.1254, 0.4245, 0.9132], ["O", 0.1384, 0.9214, 0.9183], ["O", 0.6132, 0.908, 0.8994], ["N", 0.734, 0.945, 0.67], ["Y", 0.967, 0.0977, 0.6575], ["Y", 0.8574, 0.2691, 0.7521], ["Y", 0.5506, 0.5792, 0.7632], ["O", 0.2391, 0.1052, 0.7457], ["Y", 0.2291, 0.9907, 0.6498], ["O", 0.4979, 0.9672, 0.6961], ["Al", 0.7876, 0.7857, 0.9472], ["O", 0.9899, 0.3304, 0.7123], ["N", 0.7562, 0.0236, 0.7342], ["Y", 0.25, 0.0339, 0.8818], ["Y", 0.9012, 0.659, 0.8589], ["O", 0.7572, 0.7438, 0.9103], ["N", 0.7384, 0.6605, 0.7997], ["Y", 0.2475, 0.7934, 0.8199], ["O", 0.5124, 0.5213, 0.6329], ["Al", 0.1396, 0.053, 0.714], ["Al", 0.9111, 0.0238, 0.7485], ["Y", 0.0906, 0.5639, 0.7077], ["Y", 0.8281, 0.4016, 0.8121], ["N", 0.2922, 0.7212, 0.7293], ["Al", 0.9889, 0.3833, 0.6448], ["O", 0.8211, 0.6483, 0.6282], ["O", 0.3189, 0.2135, 0.9133], ["Y", 0.9227, 0.7037, 0.7654], ["O", 0.0223, 0.6222, 0.8278], ["N", 0.3166, 0.7182, 0.9019], ["O", 0.9339, 0.4641, 0.6702], ["O", 0.5638, 0.1674, 0.832], ["N", 0.295, 0.4467, 0.7446], ["O", 0.952, 0.6479, 0.7133], ["Al", 0.6197, 0.5975, 0.895], ["O", 0.8592, 0.2147, 0.634], ["Y", 0.7402, 0.803, 0.7042], ["Y", 0.5126, 0.8831, 0.748], ["Y", 0.7636, 0.0713, 0.9313], ["O", 0.7667, 0.1975, 0.7922], ["O", 0.766, 0.9388, 0.8298], ["N", 0.4942, 0.047, 0.6361]]}, "structure_after_r2scan": {"lattice_angstrom": [[9.567, 5.524, 0.0], [-9.567, 5.524, 0.0], [0.0, 0.0, 47.4]], "sites_fractional": [["Ga", 0.0085, 0.5101, 0.5872], ["Ga", 0.1691, 0.8371, 0.587], ["Ga", 0.008, 0.9977, 0.5954], ["Ga", 0.1619, 0.3333, 0.5942], ["Ga", 0.3404, 0.6723, 0.5898], ["Ga", 0.3348, 0.176, 0.594], ["Ga", 0.4981, 0.5016, 0.5932], ["Ga", 0.672, 0.8396, 0.586], ["Ga", 0.5004, 0.0155, 0.5964], ["Ga", 0.6705, 0.3429, 0.5915], ["Ga", 0.8397, 0.6723, 0.5912], ["Ga", 0.8344, 0.1737, 0.5935], ["N", 0.1765, 0.6728, 0.5752], ["N", 0.3367, 0.0091, 0.5781], ["N", 0.166, 0.1714, 0.5793], ["N", 0.3318, 0.4995, 0.5795], ["N", 0.5065, 0.8457, 0.5792], ["N", 0.5032, 0.3407, 0.578], ["N", 0.667, 0.6693, 0.5787], ["N", 0.8403, 0.0075, 0.5801], ["N", 0.6698, 0.174, 0.5794], ["N", 0.8377, 0.5048, 0.5774], ["N", 0.9998, 0.835, 0.5766], ["N", 0.0011, 0.3363, 0.5781], ["Ga", 0.168, 0.6676, 0.5353], ["Ga", 0.3354, 0.0029, 0.5375], ["Ga", 0.167, 0.1673, 0.5383], ["Ga", 0.3324, 0.4983, 0.5378], ["Ga", 0.4999, 0.8362, 0.5371], ["Ga", 0.4996, 0.3334, 0.5375], ["Ga", 0.6662, 0.6651, 0.5369], ["Ga", 0.8371, 0.0033, 0.5376], ["Ga", 0.6668, 0.1673, 0.5381], ["Ga", 0.8328, 0.4999, 0.5366], ["Ga", 0.9993, 0.834, 0.5365], ["Ga", 0.0007, 0.3327, 0.5372], ["N", 0.0, 0.5, 0.5236], ["N", 0.1667, 0.8333, 0.5236], ["N", 0.0, 0.0, 0.5236], ["N", 0.1667, 0.3333, 0.5236], ["N", 0.3333, 0.6667, 0.5236], ["N", 0.3333, 0.1667, 0.5236], ["N", 0.5, 0.5, 0.5236], ["N", 0.6667, 0.8333, 0.5236], ["N", 0.5, 0.0, 0.5236], ["N", 0.6667, 0.3333, 0.5236], ["N", 0.8333, 0.6667, 0.5236], ["N", 0.8333, 0.1667, 0.5236], ["Ga", 0.0, 0.5, 0.4823], ["Ga", 0.1667, 0.8333, 0.4823], ["Ga", 0.0, 0.0, 0.4823], ["Ga", 0.1667, 0.3333, 0.4823], ["Ga", 0.3333, 0.6667, 0.4823], ["Ga", 0.3333, 0.1667, 0.4823], ["Ga", 0.5, 0.5, 0.4823], ["Ga", 0.6667, 0.8333, 0.4823], ["Ga", 0.5, 0.0, 0.4823], ["Ga", 0.6667, 0.3333, 0.4823], ["Ga", 0.8333, 0.6667, 0.4823], ["Ga", 0.8333, 0.1667, 0.4823], ["N", 0.1667, 0.6667, 0.4688], ["N", 0.3333, 1.0, 0.4688], ["N", 0.1667, 0.1667, 0.4688], ["N", 0.3333, 0.5, 0.4688], ["N", 0.5, 0.8333, 0.4688], ["N", 0.5, 0.3333, 0.4688], ["N", 0.6667, 0.6667, 0.4688], ["N", 0.8333, 1.0, 0.4688], ["N", 0.6667, 0.1667, 0.4688], ["N", 0.8333, 0.5, 0.4688], ["N", 0.0, 0.8333, 0.4688], ["N", 1.0, 0.3333, 0.4688], ["Ga", 0.1667, 0.6667, 0.4276], ["Ga", 0.3333, 1.0, 0.4276], ["Ga", 0.1667, 0.1667, 0.4276], ["Ga", 0.3333, 0.5, 0.4276], ["Ga", 0.5, 0.8333, 0.4276], ["Ga", 0.5, 0.3333, 0.4276], ["Ga", 0.6667, 0.6667, 0.4276], ["Ga", 0.8333, 1.0, 0.4276], ["Ga", 0.6667, 0.1667, 0.4276], ["Ga", 0.8333, 0.5, 0.4276], ["Ga", 0.0, 0.8333, 0.4276], ["Ga", 1.0, 0.3333, 0.4276], ["N", 0.0, 0.5, 0.4141], ["N", 0.1667, 0.8333, 0.4141], ["N", 0.0, 0.0, 0.4141], ["N", 0.1667, 0.3333, 0.4141], ["N", 0.3333, 0.6667, 0.4141], ["N", 0.3333, 0.1667, 0.4141], ["N", 0.5, 0.5, 0.4141], ["N", 0.6667, 0.8333, 0.4141], ["N", 0.5, 0.0, 0.4141], ["N", 0.6667, 0.3333, 0.4141], ["N", 0.8333, 0.6667, 0.4141], ["N", 0.8333, 0.1667, 0.4141], ["Ga", 0.0, 0.5, 0.3728], ["Ga", 0.1667, 0.8333, 0.3728], ["Ga", 0.0, 0.0, 0.3728], ["Ga", 0.1667, 0.3333, 0.3728], ["Ga", 0.3333, 0.6667, 0.3728], ["Ga", 0.3333, 0.1667, 0.3728], ["Ga", 0.5, 0.5, 0.3728], ["Ga", 0.6667, 0.8333, 0.3728], ["Ga", 0.5, 0.0, 0.3728], ["Ga", 0.6667, 0.3333, 0.3728], ["Ga", 0.8333, 0.6667, 0.3728], ["Ga", 0.8333, 0.1667, 0.3728], ["N", 0.1667, 0.6667, 0.3593], ["N", 0.3333, 1.0, 0.3593], ["N", 0.1667, 0.1667, 0.3593], ["N", 0.3333, 0.5, 0.3593], ["N", 0.5, 0.8333, 0.3593], ["N", 0.5, 0.3333, 0.3593], ["N", 0.6667, 0.6667, 0.3593], ["N", 0.8333, 1.0, 0.3593], ["N", 0.6667, 0.1667, 0.3593], ["N", 0.8333, 0.5, 0.3593], ["N", 0.0, 0.8333, 0.3593], ["N", 1.0, 0.3333, 0.3593], ["H", 0.3333, 1.0, 0.3377], ["H", 0.1667, 0.1667, 0.3377], ["H", 0.3333, 0.5, 0.3377], ["H", 0.5, 0.8333, 0.3377], ["H", 0.6667, 0.6667, 0.3377], ["H", 0.6667, 0.1667, 0.3377], ["H", 0.8333, 0.5, 0.3377], ["H", 0.0, 0.8333, 0.3377], ["H", 1.0, 0.3333, 0.3377], ["Ga", 0.9963, 0.4971, 0.9979], ["Ga", 0.1683, 0.8297, 0.005], ["Ga", 0.9811, 0.9835, 0.997], ["Ga", 0.1645, 0.3261, 0.0009], ["Ga", 0.3234, 0.671, 0.9997], ["Ga", 0.3231, 0.1584, 0.0022], ["Ga", 0.5004, 0.5028, 0.0054], ["Ga", 0.6605, 0.8238, 0.9983], ["Ga", 0.508, 0.9944, 0.9983], ["Ga", 0.6581, 0.324, 0.9987], ["Ga", 0.8305, 0.6544, 0.9999], ["Ga", 0.8401, 0.1697, 0.9999], ["N", 0.1572, 0.6602, 0.0156], ["N", 0.3394, 0.9957, 0.0135], ["N", 0.1539, 0.1548, 0.0139], ["N", 0.3307, 0.5016, 0.0122], ["N", 0.4968, 0.8277, 0.0137], ["N", 0.493, 0.3297, 0.0134], ["N", 0.6699, 0.6631, 0.0149], ["N", 0.8243, 0.995, 0.0133], ["N", 0.6678, 0.1637, 0.0127], ["N", 0.826, 0.4882, 0.0133], ["N", 0.9978, 0.8259, 0.013], ["N", 0.0031, 0.3353, 0.0143], ["Ga", 0.1647, 0.6643, 0.0558], ["Ga", 0.3359, 0.9997, 0.0552], ["Ga", 0.1634, 0.1643, 0.0546], ["Ga", 0.3318, 0.5007, 0.0548], ["Ga", 0.5006, 0.8335, 0.0544], ["Ga", 0.5003, 0.3327, 0.0551], ["Ga", 0.6684, 0.668, 0.0555], ["Ga", 0.8319, 0.9997, 0.054], ["Ga", 0.6673, 0.1661, 0.054], ["Ga", 0.833, 0.4985, 0.0541], ["Ga", 0.9989, 0.8331, 0.0546], ["Ga", 0.9999, 0.334, 0.0547], ["N", 0.0, 0.5, 0.0683], ["N", 0.1667, 0.8333, 0.0683], ["N", 0.0, 0.0, 0.0683], ["N", 0.1667, 0.3333, 0.0683], ["N", 0.3333, 0.6667, 0.0683], ["N", 0.3333, 0.1667, 0.0683], ["N", 0.5, 0.5, 0.0683], ["N", 0.6667, 0.8333, 0.0683], ["N", 0.5, 0.0, 0.0683], ["N", 0.6667, 0.3333, 0.0683], ["N", 0.8333, 0.6667, 0.0683], ["N", 0.8333, 0.1667, 0.0683], ["Ga", 0.0, 0.5, 0.1096], ["Ga", 0.1667, 0.8333, 0.1096], ["Ga", 0.0, 0.0, 0.1096], ["Ga", 0.1667, 0.3333, 0.1096], ["Ga", 0.3333, 0.6667, 0.1096], ["Ga", 0.3333, 0.1667, 0.1096], ["Ga", 0.5, 0.5, 0.1096], ["Ga", 0.6667, 0.8333, 0.1096], ["Ga", 0.5, 0.0, 0.1096], ["Ga", 0.6667, 0.3333, 0.1096], ["Ga", 0.8333, 0.6667, 0.1096], ["Ga", 0.8333, 0.1667, 0.1096], ["N", 0.1667, 0.6667, 0.1231], ["N", 0.3333, 1.0, 0.1231], ["N", 0.1667, 0.1667, 0.1231], ["N", 0.3333, 0.5, 0.1231], ["N", 0.5, 0.8333, 0.1231], ["N", 0.5, 0.3333, 0.1231], ["N", 0.6667, 0.6667, 0.1231], ["N", 0.8333, 1.0, 0.1231], ["N", 0.6667, 0.1667, 0.1231], ["N", 0.8333, 0.5, 0.1231], ["N", 0.0, 0.8333, 0.1231], ["N", 1.0, 0.3333, 0.1231], ["Ga", 0.1667, 0.6667, 0.1644], ["Ga", 0.3333, 1.0, 0.1644], ["Ga", 0.1667, 0.1667, 0.1644], ["Ga", 0.3333, 0.5, 0.1644], ["Ga", 0.5, 0.8333, 0.1644], ["Ga", 0.5, 0.3333, 0.1644], ["Ga", 0.6667, 0.6667, 0.1644], ["Ga", 0.8333, 1.0, 0.1644], ["Ga", 0.6667, 0.1667, 0.1644], ["Ga", 0.8333, 0.5, 0.1644], ["Ga", 0.0, 0.8333, 0.1644], ["Ga", 1.0, 0.3333, 0.1644], ["N", 0.0, 0.5, 0.1779], ["N", 0.1667, 0.8333, 0.1779], ["N", 0.0, 0.0, 0.1779], ["N", 0.1667, 0.3333, 0.1779], ["N", 0.3333, 0.6667, 0.1779], ["N", 0.3333, 0.1667, 0.1779], ["N", 0.5, 0.5, 0.1779], ["N", 0.6667, 0.8333, 0.1779], ["N", 0.5, 0.0, 0.1779], ["N", 0.6667, 0.3333, 0.1779], ["N", 0.8333, 0.6667, 0.1779], ["N", 0.8333, 0.1667, 0.1779], ["Ga", 0.0, 0.5, 0.2192], ["Ga", 0.1667, 0.8333, 0.2192], ["Ga", 0.0, 0.0, 0.2192], ["Ga", 0.1667, 0.3333, 0.2192], ["Ga", 0.3333, 0.6667, 0.2192], ["Ga", 0.3333, 0.1667, 0.2192], ["Ga", 0.5, 0.5, 0.2192], ["Ga", 0.6667, 0.8333, 0.2192], ["Ga", 0.5, 0.0, 0.2192], ["Ga", 0.6667, 0.3333, 0.2192], ["Ga", 0.8333, 0.6667, 0.2192], ["Ga", 0.8333, 0.1667, 0.2192], ["N", 0.1667, 0.6667, 0.2327], ["N", 0.3333, 1.0, 0.2327], ["N", 0.1667, 0.1667, 0.2327], ["N", 0.3333, 0.5, 0.2327], ["N", 0.5, 0.8333, 0.2327], ["N", 0.5, 0.3333, 0.2327], ["N", 0.6667, 0.6667, 0.2327], ["N", 0.8333, 1.0, 0.2327], ["N", 0.6667, 0.1667, 0.2327], ["N", 0.8333, 0.5, 0.2327], ["N", 0.0, 0.8333, 0.2327], ["N", 1.0, 0.3333, 0.2327], ["H", 0.3333, 1.0, 0.2542], ["H", 0.1667, 0.1667, 0.2542], ["H", 0.3333, 0.5, 0.2542], ["H", 0.5, 0.8333, 0.2542], ["H", 0.6667, 0.6667, 0.2542], ["H", 0.6667, 0.1667, 0.2542], ["H", 0.8333, 0.5, 0.2542], ["H", 0.0, 0.8333, 0.2542], ["H", 1.0, 0.3333, 0.2542], ["O", 0.2339, 0.9666, 0.6982], ["O", 0.8845, 0.459, 0.7674], ["O", 0.714, 0.5822, 0.6791], ["O", 0.2483, 0.4643, 0.6917], ["N", 0.0014, 0.4993, 0.9583], ["Al", 0.1987, 0.6852, 0.6402], ["O", 0.0387, 0.171, 0.7519], ["O", 0.5171, 0.2779, 0.6809], ["O", 0.4295, 0.4933, 0.899], ["O", 0.9453, 0.5837, 0.9002], ["O", 0.158, 0.8048, 0.6246], ["Al", 0.4152, 0.3246, 0.8904], ["N", 0.0249, 0.9759, 0.6336], ["O", 0.9858, 0.8691, 0.8582], ["Al", 0.136, 0.2911, 0.7192], ["O", 0.3347, 0.1163, 0.7949], ["Y", 0.5102, 0.864, 0.6566], ["Al", 0.293, 0.3295, 0.8375], ["Y", 0.4724, 0.7811, 0.9382], ["O", 0.6227, 0.2981, 0.9605], ["Al", 0.6605, 0.5209, 0.6444], ["O", 0.1539, 0.1998, 0.8171], ["O", 0.4024, 0.8997, 0.7899], ["O", 0.7928, 0.2575, 0.9088], ["N", 0.1487, 0.1689, 0.6918], ["O", 0.9283, 0.0824, 0.8993], ["O", 0.9031, 0.9091, 0.7813], ["O", 0.7309, 0.6333, 0.74], ["Al", 0.7421, 0.8052, 0.8004], ["Y", 0.3119, 0.3465, 0.6619], ["O", 0.1637, 0.3169, 0.9621], ["O", 0.5133, 0.3559, 0.7452], ["Y", 0.4454, 0.1147, 0.9379], ["Al", 0.28, 0.5184, 0.8923], ["O", 0.8133, 0.6322, 0.9611], ["Y", 0.252, 0.2492, 0.7733], ["Y", 0.1384, 0.688, 0.9267], ["O", 0.6009, 0.4034, 0.9005], ["O", 0.3764, 0.9612, 0.741], ["Al", 0.3958, 0.1245, 0.8292], ["O", 0.1343, 0.3338, 0.635], ["O", 0.6572, 0.3642, 0.6307], ["O", 0.9524, 0.9081, 0.7233], ["Y", 0.1242, 0.1121, 0.9398], ["Y", 0.7073, 0.4491, 0.7167], ["N", 0.6341, 0.7683, 0.9606], ["O", 0.523, 0.6771, 0.7248], ["O", 0.5899, 0.7873, 0.7842], ["Y", 0.9835, 0.2812, 0.8785], ["Y", 0.7948, 0.8789, 0.8739], ["Y", 0.0699, 0.9703, 0.8164], ["Al", 0.3406, 0.5679, 0.7219], ["Al", 0.4538, 0.8688, 0.8814], ["Al", 0.5144, 0.2106, 0.6463], ["O", 0.2911, 0.1185, 0.9654], ["Y", 0.6438, 0.2422, 0.8721], ["O", 0.2932, 0.7232, 0.9648], ["O", 0.2191, 0.4041, 0.8617], ["O", 0.2511, 0.951, 0.8386], ["Al", 0.0454, 0.3665, 0.9483], ["O", 0.68, 0.2348, 0.7253], ["N", 0.3738, 0.2377, 0.8563], ["Al", 0.2971, 0.8413, 0.7068], ["O", 0.8882, 0.2084, 0.9615], ["O", 0.6622, 0.6325, 0.8605], ["O", 0.541, 0.9968, 0.9584], ["Al", 0.6179, 0.5253, 0.8284], ["N", 0.1825, 0.7247, 0.6759], ["O", 0.705, 0.4359, 0.8419], ["O", 0.0512, 0.5309, 0.6256], ["Al", 0.293, 0.9687, 0.7722], ["Y", 0.6058, 0.9812, 0.8149], ["Y", 0.4438, 0.1615, 0.7214], ["O", 0.3507, 0.6919, 0.6286], ["O", 0.1259, 0.8366, 0.7861], ["Y", 0.7235, 0.0988, 0.6978], ["O", 0.4384, 0.8341, 0.8452], ["Y", 0.8009, 0.4482, 0.9342], ["N", 0.936, 0.9461, 0.9585], ["O", 0.8354, 0.2727, 0.8508], ["N", 0.3479, 0.1953, 0.6332], ["Y", 0.9458, 0.6413, 0.6665], ["O", 0.4393, 0.4431, 0.8144], ["N", 0.4569, 0.0334, 0.8934], ["O", 0.1224, 0.4136, 0.9135], ["O", 0.1756, 0.9001, 0.9235], ["O", 0.617, 0.8936, 0.898], ["N", 0.7278, 0.9267, 0.6706], ["Y", 0.9548, 0.0833, 0.6583], ["Y", 0.8516, 0.2451, 0.7535], ["Y", 0.5409, 0.553, 0.7645], ["O", 0.2282, 0.0748, 0.7468], ["Y", 0.2135, 0.9839, 0.6519], ["O", 0.4867, 0.9465, 0.6961], ["Al", 0.7934, 0.7722, 0.9477], ["O", 0.9757, 0.294, 0.7121], ["N", 0.7462, 0.9934, 0.7351], ["Y", 0.2408, 0.0025, 0.8833], ["Y", 0.8984, 0.6357, 0.8597], ["O", 0.752, 0.7209, 0.9113], ["N", 0.7345, 0.6348, 0.8003], ["Y", 0.2427, 0.7637, 0.8206], ["O", 0.5058, 0.5118, 0.6328], ["Al", 0.1297, 0.0261, 0.7151], ["Al", 0.9026, 0.996, 0.7495], ["Y", 0.0778, 0.532, 0.7093], ["Y", 0.8253, 0.3786, 0.8128], ["N", 0.2823, 0.6937, 0.7288], ["Al", 0.9893, 0.3721, 0.644], ["O", 0.8199, 0.6438, 0.6289], ["O", 0.3069, 0.1889, 0.9118], ["Y", 0.9135, 0.6769, 0.7654], ["O", 0.0182, 0.5954, 0.8296], ["N", 0.3205, 0.6977, 0.8995], ["O", 0.9243, 0.431, 0.6713], ["O", 0.56, 0.1427, 0.8314], ["N", 0.282, 0.4191, 0.7454], ["O", 0.9347, 0.6119, 0.7141], ["Al", 0.6161, 0.5743, 0.8954], ["O", 0.8626, 0.2037, 0.6324], ["Y", 0.7297, 0.7806, 0.7055], ["Y", 0.5012, 0.854, 0.7487], ["Y", 0.7599, 0.0643, 0.9296], ["O", 0.7681, 0.1741, 0.7934], ["O", 0.763, 0.912, 0.8303], ["N", 0.502, 0.0409, 0.636]]}, "definitions": "The barrier for holes is the channel's valence edge less the insulator's, and that for electrons is the insulator's conduction edge less the channel's. By our own rule, the glass's valence edge passes over one filled level for every 20 anions, which in oxides usually puts it 0.2 to 0.7 eV under the highest, and with nitrogen can put it further. Its conduction edge passes over up to as many empty levels that are spread over fewer than ten atoms.", "run_times": ["r²SCAN and HSE06 on the channel's crystal (4 atoms): 11 s on 16 vCPUs (Intel Xeon).", "melt, quench and vibrations of the glass with PET-MAD, 6 runs (111 atoms): 3,149 to 3,688 s each on 4 vCPUs (AMD EPYC).", "r²SCAN relaxation of the glass in the DFT code, 6 runs (111 atoms): 101 to 685 s each on 16 vCPUs (AMD EPYC, Intel Xeon).", "levels of the glass in the DFT code, once with HSE06 and twice with dielectric-dependent PBE0, 6 runs (111 atoms): 219 to 407 s each on 16 vCPUs (AMD EPYC, Intel Xeon).", "melt and quench of the insulator on the channel with PET-MAD, 10 runs (294 atoms): 663 to 2,223 s each on 16 vCPUs (AMD EPYC, Intel Xeon).", "r²SCAN relaxation of the stack in the DFT code, 10 runs (384 atoms): 368 to 1,001 s each on 16 vCPUs (AMD EPYC, Intel Xeon)."]}